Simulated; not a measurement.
{"material": "amorphous Sb₁₃As₆Ge₆Se₇₅", "family": "infrared chalcogenide glasses", "design": {"base": "Se", "second": "Ge", "second_percent": 6, "third": "Sb", "third_percent": 13, "fourth": "As", "fourth_percent": 6}, "nominal_atomic_percent": {"As": 6.0, "Ge": 6.0, "Sb": 13.0, "Se": 75.0}, "method": "One cell of this glass, which learned potentials quenched from the melt and DFT then relaxed. One cell's values scatter about the glass's. The melts were cooled under a load, which was chosen to bring six trial glasses near their measured densities. So fast a quench leaves more disorder than a real glass has, and the composition may really crystallise or unmix. VASP then calculated the cells in r²SCAN+rVV10 at one k-point, without spin. A cell counts as relaxed if no force is over 0.15 eV/Å. A learned potential proposes how the ions follow a strain or a field, and directions in which it slides are pinned. That can leave one cell's modulus a fifth too high. The moduli are Voigt's averages, an upper bound. Neighbours are counted within 0.4 Å of the sum of their covalent radii but not across four-membered rings, and their means are over the atoms. The mean bond length averages each kind of bond's median. The formation energy is from the elements' crystals and molecules, whose runs had their own cutoff and k-meshes, with no correction. The electrons' responses are plain r²SCAN's. The spectrum is of independent electrons on a finer mesh, with the empty bands raised by HSE06's shift. Tauc's line is fitted where α is 100,000 to 400,000 per cm. The index is at 1550 nm, from that spectrum alone. The index leaves out the defects' absorption, below the Tauc gap or under 0.25 eV in r²SCAN. A nearly gapless cell's index can be a fifth from the others'.", "check_against_measurements": {"summary": "Against measurements on chalcogenide films and glasses, this method's mean error, and its root-mean-square error in a change, were: density 3% low and 4% (32 cases, and 1 with no value); Young's modulus 14% low and 20% (32 cases); index 7% high and 11% (18 cases); dielectric constant κ 4% high and 24% (8 cases, and 2 with no value); Tauc gap 22% low and 29% (27 cases). Over amorphous materials of all sorts, they were 1% high and 2% for 50 bond lengths, and 1% high and 13% for 53 coordination numbers. Between like materials the Tauc gap did no better than predicting no change. There were too few cases to judge dielectric constant κ. No formation energy or thermal conductivity was compared.", "properties": {"density": {"bar": "met", "least_change_taken_as_resolved": "10%"}, "Young's modulus": {"bar": "missed, with an error in a change of 20%, against a bar of 13% and 44% for predicting no change", "least_change_taken_as_resolved": "22%"}, "refractive index": {"bar": "missed, with an error in a change of 11%, against a bar of 3.5% and 22% for predicting no change", "least_change_taken_as_resolved": "13%"}, "mean bond length": {"bar": "missed, with an error in a change of 2.7% among films, against a bar of 2% and 22% for predicting no change", "least_change_taken_as_resolved": "4%"}, "mean coordination number": {"bar": "missed, with an error in a change of 13% (15% among films), against a bar of 10% and 69% for predicting no change", "least_change_taken_as_resolved": "17%"}}, "failed": {"Tauc gap, between like materials": "an error in a change of 29%, against a bar of 9% and 24% for predicting no change"}}, "atoms_in_the_cell": {"As": 6, "Ge": 6, "Sb": 14, "Se": 77}, "density_g_per_cm3": 4.555, "youngs_modulus_gpa": 14.614, "mean_coordination": 2.35, "mean_bond_length_angstrom": 2.476, "formation_energy_ev_per_atom": -0.068, "static_dielectric_constant": 15.008, "refractive_index": 2.87, "tauc_gap_ev": 1.461, "bulk_modulus_gpa": 12.366, "shear_modulus_gpa": 5.608, "electronic_dielectric_constant": 8.171, "hse06_gap_between_levels_at_gamma_ev": 0.709, "failures": [], "structure_from_the_learned_potential": {"cubic_cell_side_angstrom": 14.568, "positions_angstrom": {"As": [[9.52, 10.401, 3.245], [14.258, 12.215, 0.637], [2.262, 10.357, 9.111], [0.387, 4.799, 1.621], [9.367, 14.193, 5.787], [6.423, 3.059, 5.563]], "Ge": [[3.53, 12.437, 12.876], [4.19, 13.889, 9.699], [12.825, 13.39, 8.861], [10.553, 14.038, 11.789], [10.98, 7.359, 8.374], [3.391, 7.28, 7.583]], "Sb": [[2.903, 10.221, 1.402], [6.606, 9.414, 6.757], [6.088, 12.925, 5.872], [2.096, 3.948, 6.768], [4.864, 14.512, 0.874], [9.254, 7.417, 1.574], [1.281, 0.009, 7.755], [9.645, 3.331, 6.916], [7.791, 12.911, 13.291], [4.215, 2.948, 10.003], [10.26, 4.31, 14.347], [4.121, 6.456, 1.201], [6.574, 5.435, 11.848], [10.158, 7.033, 5.252]], "Se": [[5.95, 1.281, 3.885], [13.099, 1.864, 2.657], [0.113, 12.237, 7.959], [4.832, 11.451, 0.075], [7.394, 1.602, 7.119], [1.322, 11.728, 12.379], [3.783, 12.986, 7.584], [2.077, 0.257, 10.215], [4.955, 10.645, 5.198], [0.344, 4.656, 4.014], [12.792, 5.346, 11.885], [10.866, 12.318, 8.031], [9.192, 4.675, 11.599], [12.4, 12.66, 11.136], [11.063, 1.702, 11.107], [8.87, 14.35, 3.422], [6.945, 6.27, 0.157], [1.794, 2.846, 0.96], [0.609, 8.795, 8.294], [3.126, 12.319, 2.964], [10.175, 13.608, 14.085], [4.738, 3.241, 13.008], [12.716, 10.667, 14.148], [11.271, 8.463, 10.431], [8.441, 9.87, 1.127], [6.884, 0.726, 14.107], [3.924, 2.291, 7.354], [11.967, 4.759, 6.245], [14.05, 7.339, 11.723], [1.682, 9.666, 11.359], [4.148, 8.095, 13.718], [11.73, 8.642, 6.533], [8.849, 6.683, 7.636], [8.495, 4.09, 4.687], [12.906, 12.305, 2.625], [14.503, 2.363, 4.45], [9.266, 10.091, 12.634], [7.204, 7.765, 10.733], [13.313, 14.376, 14.536], [5.092, 6.357, 6.211], [7.397, 12.496, 3.425], [1.675, 8.289, 6.274], [11.021, 12.378, 5.697], [4.919, 12.005, 11.023], [5.811, 0.913, 10.233], [7.802, 4.175, 0.774], [13.461, 8.734, 0.651], [0.554, 2.55, 12.662], [11.448, 5.045, 2.081], [0.489, 7.594, 13.809], [3.647, 6.644, 11.875], [11.288, 8.644, 2.906], [2.33, 5.547, 8.812], [8.131, 8.84, 4.55], [7.031, 9.142, 12.579], [12.321, 5.367, 8.491], [13.473, 1.053, 8.658], [3.631, 1.613, 3.914], [14.195, 3.736, 10.892], [9.678, 10.228, 10.346], [11.109, 3.011, 3.215], [10.367, 6.845, 13.841], [13.969, 0.429, 12.361], [6.216, 4.528, 9.416], [2.964, 4.772, 13.17], [14.405, 13.506, 3.968], [4.282, 8.894, 9.053], [3.314, 5.401, 4.944], [7.528, 11.634, 7.654], [3.984, 2.638, 1.758], [1.559, 6.826, 2.065], [1.494, 12.001, 4.632], [4.663, 8.66, 2.531], [8.884, 2.53, 10.629], [3.046, 0.065, 13.555], [8.477, 13.419, 10.825], [11.027, 1.292, 5.961]]}}, "structure_relaxed_by_dft": {"cubic_cell_side_angstrom": 14.676, "positions_angstrom": {"As": [[9.362, 10.662, 3.241], [14.411, 12.38, 0.631], [2.331, 10.444, 9.206], [0.576, 4.996, 1.648], [9.326, 14.277, 5.783], [6.423, 3.017, 5.411]], "Ge": [[3.594, 12.661, 12.899], [4.232, 14.041, 9.692], [12.864, 13.497, 8.893], [10.662, 14.13, 11.859], [11.09, 7.419, 8.443], [3.26, 7.26, 7.664]], "Sb": [[2.95, 10.386, 1.388], [6.564, 9.266, 6.817], [6.13, 12.804, 6.132], [1.784, 3.97, 7.076], [4.915, 14.623, 0.87], [9.517, 7.491, 1.667], [1.135, 0.064, 7.732], [9.616, 3.407, 7.003], [7.871, 12.991, 13.348], [4.111, 2.981, 10.077], [10.41, 4.346, 14.477], [4.28, 6.58, 1.14], [6.667, 5.502, 11.912], [10.247, 7.22, 5.258]], "Se": [[6.009, 1.025, 3.854], [12.988, 1.747, 2.677], [0.031, 12.372, 7.945], [4.869, 11.672, 0.017], [7.284, 1.748, 7.154], [1.4, 11.834, 12.533], [3.871, 13.148, 7.545], [2.05, 0.168, 10.175], [4.952, 10.623, 5.296], [0.111, 4.624, 4.018], [13.018, 5.352, 12.0], [10.873, 12.461, 8.094], [9.209, 4.666, 11.554], [12.513, 12.77, 11.176], [11.194, 1.726, 11.299], [9.02, 14.367, 3.362], [7.096, 6.34, 14.658], [1.912, 3.025, 1.005], [0.586, 8.934, 8.494], [3.173, 12.43, 3.005], [10.27, 13.639, 14.144], [5.143, 3.371, 13.184], [12.879, 10.824, 14.209], [11.574, 8.642, 10.425], [8.506, 9.897, 1.133], [7.031, 0.668, 14.316], [3.834, 2.487, 7.51], [11.968, 4.758, 6.298], [14.305, 7.314, 11.831], [1.811, 9.791, 11.487], [4.145, 8.215, 13.772], [11.842, 8.72, 6.6], [8.919, 6.846, 7.76], [8.455, 4.186, 4.751], [13.068, 12.338, 2.623], [0.016, 2.304, 4.221], [9.393, 10.173, 12.708], [7.313, 7.851, 10.833], [13.39, 14.507, 14.628], [4.829, 6.218, 6.226], [7.552, 12.526, 3.217], [1.507, 8.321, 6.436], [10.999, 12.499, 5.755], [4.954, 12.153, 11.03], [5.79, 0.992, 10.29], [7.792, 4.202, 0.517], [13.483, 8.827, 0.567], [0.694, 2.507, 12.763], [11.517, 4.992, 2.099], [0.515, 7.736, 13.953], [3.898, 6.671, 11.956], [11.429, 8.63, 3.002], [2.163, 5.64, 9.032], [8.16, 8.954, 4.594], [7.141, 9.174, 12.708], [12.368, 5.37, 8.544], [13.529, 1.07, 8.668], [3.681, 1.33, 4.016], [14.394, 3.711, 11.029], [9.872, 10.295, 10.445], [11.13, 3.007, 3.378], [10.517, 6.866, 13.976], [14.124, 0.442, 12.475], [6.107, 4.602, 9.547], [3.27, 4.803, 13.324], [14.52, 13.566, 4.0], [4.273, 8.883, 9.088], [2.912, 5.315, 5.11], [7.487, 11.413, 7.905], [3.995, 2.624, 2.026], [1.849, 6.925, 2.202], [1.524, 12.075, 4.656], [4.774, 8.857, 2.418], [9.021, 2.501, 10.654], [3.188, 0.213, 13.554], [8.561, 13.611, 10.895], [10.94, 1.329, 6.022]]}}, "run_times": ["melt and quench on a learned NEP in LAMMPS, and an anneal on PET-MAD-S 1.6, 6 runs (97 to 103 atoms): 964 to 1,036 s each on 4 vCPUs (AMD EPYC, Intel Xeon).", "r²SCAN+rVV10 relaxation in VASP, 6 runs (97 to 103 atoms): 667 to 2,667 s each on 16 vCPUs (AMD EPYC, Intel Xeon).", "r²SCAN response to a field in VASP, 3 runs (97 to 103 atoms): 2,501 to 3,424 s each on 16 vCPUs (AMD EPYC).", "r²SCAN+rVV10 force constants in VASP, 3 runs (97 to 103 atoms): 457 to 813 s each on 16 vCPUs (AMD EPYC, Intel Xeon).", "r²SCAN+rVV10 elastic constants in VASP, 6 runs (97 to 103 atoms): 778 to 1,547 s each on 16 vCPUs (AMD EPYC, Intel Xeon).", "HSE06 levels in VASP, 4 runs (97 to 103 atoms): 211 to 312 s each on 16 vCPUs (AMD EPYC, Intel Xeon).", "r²SCAN optical spectrum in VASP, 4 runs (97 to 103 atoms): 482 to 912 s each on 16 vCPUs (AMD EPYC).", "r²SCAN response to a field in VASP, with no result: 116 s on 16 vCPUs (AMD EPYC)."]}